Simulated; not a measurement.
{"formula": "Tl3PrNd2Se6", "space_group": "C2/m", "property": "orbital make-up of the electronic states", "method": {"name": "r²SCAN+rVV10, with Löwdin's projections of the states", "program": "our DFT code", "known_error": "In our tests on 61 crystals, our DFT code and VASP agreed within 0.05 eV on a centre and 1 point on a share nine times in ten, but another choice of orbitals often changes a share by 10 to 60% of itself, and typically moves a centre by 0.1 eV, or by 0.3 for an early metal's d and 0.7 for a metal's p."}, "notes": ["Our DFT code projects the states on free atoms' orbitals, made orthogonal by Löwdin's method, and our own script averages over energy, so counts and shares are approximate.", "A shell's centre is the mean energy of the middle 80% of its filled states, over all its element's atoms, and its marks are the means around their 10% and 90% points. Its count includes its share of the bonds, so a formally empty shell has one too.", "Energies are from the valence-band top, and states are counted down to −17 eV. A shell may have gaps between its marks, so its centre is a mean and needn't be a level. Weight in a distant band can pull a mark far out, and the centre too.", "The shares of the highest filled and the lowest empty state are means over any states that are degenerate with them. Those within 0.3 eV can differ, since a flatter band nearby can outweigh that state.", "The rest of the states lies in shells that aren't named, such as most elements' outer s, or in no orbital, as between the atoms. Most metals' empty p shells aren't projected on, so their neighbours' counts and shares take in part of that weight.", "The d shells of Pr and Nd are wide enough to take in part of the neighbours' states, so their weight in the filled states can be too high.", "These states are calculated without spin–orbit coupling, which would split Se 4p and Tl 6p.", "The remaining notes are on the crystal's structure and ground state.", "Pr and Nd are calculated as trivalent, with their 4f electrons held in the core, so those moments and levels are left out. Their PAW files are pslibrary's, regenerated with an added f projector that was set by agreement with VASP.", "The gap in r²SCAN+rVV10 is typically 20 to 30% too narrow, by our tests.", "The ground state's values with spin–orbit coupling are our DFT code's without it, plus the changes that VASP finds in r²SCAN, since our DFT code can't add it with our PAW files that hold 4f electrons in the core."], "values": {"filled_shells": {"Tl 6s": {"electrons_per_atom": 1.9, "centre_eV": -4.8, "lower_mark_eV": -6.1, "upper_mark_eV": -1.4}, "Tl 6p": {"electrons_per_atom": 0.9, "centre_eV": null, "lower_mark_eV": null, "upper_mark_eV": -2.0}, "Pr 5d": {"electrons_per_atom": 1.8, "centre_eV": null, "lower_mark_eV": null, "upper_mark_eV": -1.6}, "Nd 5d": {"electrons_per_atom": 1.8, "centre_eV": null, "lower_mark_eV": null, "upper_mark_eV": -1.6}, "Se 4p": {"electrons_per_atom": 4.6, "centre_eV": -2.46, "lower_mark_eV": -4.0, "upper_mark_eV": -1.4}}, "shares_within_0.3_eV_of_the_valence_band_top_percent": {"Se 4p": 74, "Tl 6s": 21, "Nd 5d": 1, "Tl 6p": 1, "Pr 5d": 1, "the rest": 2}, "shares_within_0.3_eV_of_the_conduction_band_bottom_percent": {"Nd 5d": 51, "Pr 5d": 28, "Se 4p": 12, "Tl 6p": 1, "the rest": 8}, "shares_of_the_highest_filled_state_percent": {"Se 4p": 76, "Tl 6s": 22, "the rest": 2}, "shares_of_the_lowest_empty_state_percent": {"Nd 5d": 52, "Pr 5d": 28, "Se 4p": 11, "Tl 6s": 1, "the rest": 9}}, "structure": {"cell": {"a": 7.429, "b": 12.868, "c": 8.054, "beta": 107.9}, "sites": [["Tl", "2a", 0, 0, 0], ["Tl", "4g", 0, 0.3337, 0], ["Pr", "2d", 0, 0.5, 0.5], ["Nd", "4h", 0, 0.1667, 0.5], ["Se", "4i", 0.2359, 0, 0.7139], ["Se", "8j", 0.2392, 0.3323, 0.7144]], "relaxed_in": "r²SCAN+rVV10", "starting_structure": "a calculated one from the Alexandria database"}, "ground_state": {"method": "r²SCAN+rVV10", "program": "our DFT code", "energy_above_hull_meV_per_atom": 0, "magnetic_order_without_4f_moments": "none"}, "notes_on_the_results": {"notes": ["Part of Tl 6p lies far down, among the s bands, which pull its lower mark down to −12.6 eV, and can pull its centre too, which comes out at −4.52 eV, so neither is given as a value.", "Part of Pr 5d lies far down, among the s bands, which pull its lower mark down to −10.7 eV, and can pull its centre too, which comes out at −3.29 eV, so neither is given as a value.", "Part of Nd 5d lies far down, among the s bands, which pull its lower mark down to −10.8 eV, and can pull its centre too, which comes out at −3.29 eV, so neither is given as a value."]}, "run_times": {"this_property": ["Our DFT code, r²SCAN+rVV10 single point with density of states (12 atoms, 4×4×4 k-mesh, 648-point k-mesh for the density of states): 81 s on 16 vCPUs (Intel Xeon)."]}}